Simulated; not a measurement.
{"formula": "La6GeAs3Cl2", "space_group": "C2/m", "property": "electric field gradients and quadrupole couplings", "method": {"name": "r²SCAN+rVV10", "program": "dft", "known_error": "In our tests on 74 crystals, 83 quadrupole couplings of various elements lay typically 10% from the measured ones, and within 25% four times in five, though small ones can be far off."}, "notes": ["The gradients are for atoms at rest. Vzz is the tensor's principal value of largest size. A coupling is the size of eQVzz/h, for the isotope's tabulated quadrupole moment Q (Stone, IAEA, INDC(NDS)-0833, 2021). A site's number counts its element's sites in the structure's order."], "caution": "Some of these results are doubtful; see the notes after them.", "values": {"sites": {"La1": {"Vzz_1e21_V_per_m2": -12.8, "asymmetry": 0.21, "isotope": "139La", "quadrupole_coupling_size_MHz": 63.6, "highest_NQR_line_MHz": 13.6}, "La2": {"Vzz_1e21_V_per_m2": -12.8, "asymmetry": 0.25, "isotope": "139La", "quadrupole_coupling_size_MHz": 64.0, "highest_NQR_line_MHz": 13.6}, "Ge": {"Vzz_1e21_V_per_m2": -2.08, "asymmetry": 0.24, "isotope": "73Ge", "quadrupole_coupling_size_MHz": 9.85, "highest_NQR_line_MHz": 1.63}, "As1": {"Vzz_1e21_V_per_m2": 4.52, "asymmetry": 0.16, "isotope": "75As", "quadrupole_coupling_size_MHz": 34.0, "highest_NQR_line_MHz": 17.1}, "As2": {"Vzz_1e21_V_per_m2": 2.35, "asymmetry": 0.88, "isotope": "75As", "quadrupole_coupling_size_MHz": 17.7, "highest_NQR_line_MHz": 9.92}, "Cl": {"Vzz_1e21_V_per_m2": -0.28, "asymmetry": 0.1, "Vzz_axis": "at 44° to its shortest bond (to La)", "isotope": "35Cl", "quadrupole_coupling_size_MHz": 0.546, "highest_NQR_line_MHz": 0.273}}}, "structure": {"cell": {"a": 7.489, "b": 12.953, "c": 7.473, "beta": 109.44}, "sites": [["La", "4i", 0.2379, 0, 0.7411], ["La", "8j", 0.2487, 0.1622, 0.2595], ["Ge", "2a", 0, 0, 0], ["As", "2d", 0, 0.5, 0.5], ["As", "4h", 0, 0.1686, 0.5], ["Cl", "4g", 0, 0.3336, 0]], "relaxed_in": "r²SCAN+rVV10", "starting_structure": "a calculated one from the Alexandria database"}, "ground_state": {"method": "r²SCAN+rVV10", "program": "dft", "energy_above_hull_meV_per_atom": 0, "magnetic_order": "none"}, "notes_on_the_results": {"notes": ["At Cl, a coarser mesh of k-points changes the gradient by 7%.", "By Löwdin's projections, Cl's p orbital along the axis of Vzz holds 1.79 electrons, and the two across it 1.79 each on average. These counts move charge from anions to cations, so they compare only between sites with like neighbours, and to about 0.03 electron. In our tests an imbalance of under 0.2 electron followed the gradient poorly.", "At La1, La2, Ge, As1 and As2, a coarser mesh of k-points may change the gradient by up to a quarter, or by 0.04 × 10²¹ V/m² where it is small.", "Where the asymmetry is near 1, Vzz's sign and axis say little."]}, "run_times": {"this_property": ["r²SCAN+rVV10 single point with electric field gradients, 2 runs (12 atoms): 40 s (288 k-points) and 46 s (576 k-points) on 16 vCPUs (Intel Xeon).", "r²SCAN+rVV10 single point (12 atoms, 288 k-points): 46 s on 16 vCPUs (Intel Xeon).", "Together these used 35 vCPU-minutes."]}}